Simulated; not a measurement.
{"formula": "Zr3WN6", "space_group": "Cmc2_1", "property": "Bader charges", "method": {"name": "r²SCAN, with Bader's analysis of the density", "program": "our DFT code", "known_error": "In our tests on over 100 crystals, our DFT code's and VASP's mean charges of an element differed by 0.01 e in the median, and by about 0.3 e at most, in perchlorates, where our DFT code's match a calculation with all the electrons."}, "notes": ["Sites are numbered by element in the order of the structure's list, and are given only where an element's atoms differ by 0.05 e or more.", "A Bader charge is not an oxidation state: in a salt it's usually smaller, and in an alloy it also counts how the atoms share the space.", "Our own script averages the atoms' charges, and gives any maximum of the density on a bond between two like atoms of a non-metal or metalloid to those atoms.", "The values leave out spin–orbit coupling.", "The remaining notes are on the crystal's structure and ground state.", "The gap in r²SCAN is typically 20 to 30% too narrow, by our tests."], "values": {"mean_charges_e": {"Zr": 2.41, "W": 2.4, "N": -1.61}, "charges_of_unlike_sites_e": {"N1": -1.64, "N2": -1.6, "N3": -1.68, "N4": -1.52}, "mean_basin_volumes_Å3": {"Zr": 10.9, "W": 11.8, "N": 13.4}}, "structure": {"cell": {"a": 8.592, "b": 10.934, "c": 5.321}, "sites": [["Zr", "4a", 0, 0.0951, 0], ["Zr", "8b", 0.1953, 0.4041, 0.0538], ["W", "4a", 0, 0.299, 0.5816], ["N", "4a", 0, 0.2875, 0.2274], ["N", "4a", 0, 0.4568, 0.7186], ["N", "8b", 0.1616, 0.019, 0.2777], ["N", "8b", 0.1631, 0.2299, 0.7531]], "relaxed_in": "r²SCAN", "starting_structure": "a calculated one from the Alexandria database"}, "ground_state": {"method": "r²SCAN", "program": "our DFT code", "energy_above_hull_meV_per_atom": 0, "magnetic_order": "none"}, "run_times": {"this_property": ["Our DFT code, r²SCAN single point with Bader charges (20 atoms, 180 k-points): 57 s on 4 vCPUs (AMD EPYC)."]}}